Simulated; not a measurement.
{"formula": "C4H12Cu3Mo2N2O10", "space_group": "P-1", "property": "magnetic ordering temperature, exchange couplings and magnons", "method": {"name": "r²SCAN+U+rVV10 (U = 2.7 eV on Mo) fit to collinear orders' energies, with a classical Monte Carlo", "program": "The DFT code and UppASD 6.0.2", "known_error": "Our tests had too few crystals with such spins to give its error."}, "notes": ["The couplings are from the energies of collinear orders, with the relaxed crystal held. 25 runs were made, in cells of up to 66 atoms. The k-meshes have 16 to 32 points.", "The magnons are from linear spin-wave theory without anisotropy.", "This fit gave KCuF₃ five times its measured temperature, so with spins on Cu its temperatures may be far too high.", "The Curie–Weiss temperature is much rougher than an ordering temperature, and can have the wrong sign where couplings compete.", "A coupling's neighbours are the number of such pairs that an atom of its first site has, on average.", "With the same couplings, quantum spins S would have mean-field and Curie–Weiss temperatures (S + 1)/S times as large as these classical ones.", "With a U the couplings and magnons may still be too strong. Classical spins order too low, which can hide that in the temperature.", "An element's sites are numbered as they come in the structure.", "The remaining notes are on the crystal's structure and ground state.", "r²SCAN binds monovalent Cu in oxides too weakly against divalent Cu and the metal, by about 0.1 eV for each Cu atom in our test against measurement. So it makes Cu₂O unstable against CuO and Cu, though the real one is stable.", "r²SCAN+U+rVV10 can choose the wrong magnetic order, or give one to a crystal that really has none."], "caution": "Some of these results are doubtful; see the notes after them.", "structure": {"cell": {"a": 5.643, "b": 5.658, "c": 9.355, "alpha": 95.13, "beta": 91.89, "gamma": 100.23}, "sites": [["N", "2i", 0.0943, 0.518, 0.6492], ["H", "2i", 0.0776, 0.824, 0.4379], ["H", "2i", 0.0923, 0.1934, 0.3231], ["H", "2i", 0.242, 0.2138, 0.5759], ["H", "2i", 0.2521, 0.637, 0.6386], ["H", "2i", 0.2904, 0.4033, 0.0953], ["H", "2i", 0.275, 0.4777, 0.3771], ["Cu", "1a", 0, 0, 0], ["Cu", "2i", 0.1253, 0.4631, 0.8569], ["Mo", "2i", 0.4692, 0.9451, 0.1843], ["C", "2i", 0.0906, 0.3002, 0.549], ["C", "2i", 0.1036, 0.3598, 0.3932], ["O", "2i", 0.1256, 0.3546, 0.0545], ["O", "2i", 0.141, 0.904, 0.168], ["O", "2i", 0.361, 0.8348, 0.9158], ["O", "2i", 0.427, 0.337, 0.8253], ["O", "2i", 0.4656, 0.929, 0.6412]], "relaxed_in": "r²SCAN+U+rVV10 (U = 2.7 eV on Mo)", "starting_structure": "a measured one from the Crystallography Open Database"}, "values": {"neel_temperature_K": 28, "mean_field_temperature_K": 61, "curie_weiss_temperature_K": -46, "model_keeps_the_order": true, "magnon_bandwidth_meV": 36, "fastest_magnon_speed_km_per_s": 15, "slowest_magnon_speed_km_per_s": 3.0, "mean_spins_with_what_they_induce_μB": {"Cu1": 1.0, "Cu2": 1.0}, "chief_couplings": [{"pair": "Cu1–Cu2", "distance_Å": 3.03, "neighbours": 2, "spins": "parallel", "J_meV": 1.41}, {"pair": "Cu1–Cu2", "distance_Å": 3.41, "neighbours": 2, "spins": "opposed", "J_meV": -5.49}, {"pair": "Cu2–Cu2", "distance_Å": 3.1, "neighbours": 1, "spins": "opposed", "J_meV": -4.18}, {"pair": "Cu2–Cu2", "distance_Å": 5.64, "neighbours": 2, "spins": "parallel", "J_meV": 0.19}, {"pair": "Cu2–Cu2", "distance_Å": 6.06, "neighbours": 1, "spins": "parallel", "J_meV": -0.33}, {"pair": "Cu2–Cu2", "distance_Å": 6.84, "neighbours": 1, "spins": "opposed", "J_meV": -5.58}]}, "ground_state": {"method": "r²SCAN+U+rVV10", "program": "dft", "energy_above_hull_meV_per_atom": 199, "magnetic_order": "antiferromagnetic"}, "notes_on_the_results": {"notes": ["They are fitted to E = −Σ J e·e over pairs of unit vectors, so a positive J favours parallel spins. There are 15 couplings, out to 7.2 Å, which take in those of longer bonds. Of the couplings, 9 are too small to tell from none, and taken as none. The fit has no separate term for 2 bonds within that reach. The fit misses the energies by 0.10 meV per spin, where those energies span 14 meV per spin. With only 8 of the couplings it misses by 0.15, so the others may be standing in for something else, and the results are rough.", "All of one atom's couplings add up to: Cu1 +13.8, Cu2 +16.7 meV. In such a sum each counts as positive where it favours this order. In the model, parallel spins lie 14 meV per spin above this order, with the structure held.", "In the model this order is stable against every small turn, so no spiral, canting or other order lies lower.", "In one direction its order has next to no stiffness, since its layers or chains are hardly coupled or since couplings cancel, and a lone layer or chain of such spins never quite orders. So the Monte Carlo's figure is only an estimate: the temperature at which the order spreads across the finite sample that was simulated, or across one of its layers. Whether and where the real crystal orders would depend on its anisotropy and on quantum fluctuations, which are left out.", "The remaining notes are on the crystal's structure and ground state.", "The crystal has moments on Cu, which has no U, and in our tests on such compounds the gap in r²SCAN+U+rVV10 was typically a third of HSE06's."]}, "run_times": {"this_property": ["r²SCAN+U+rVV10 single point, 25 runs (spin-polarised): from 14 s (33 atoms, 32 k-points) to 39 s (66 atoms, 16 k-points) on 16 vCPUs (AMD EPYC), summing to 10 min.", "UppASD, classical Heisenberg Monte Carlo temperature scan with the model's ground state and spin waves (6 spins and 18 couplings per cell, supercells of some thousands of spins): 16 s on 16 vCPUs (Intel Xeon).", "Together these used 2.8 vCPU-hours."]}}